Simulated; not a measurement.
{"series": "The resistance that guests add to the Σ3 (112)[1-10] symmetric tilt boundary of Mo (bcc)", "what_changes": "the guest", "about": "These values are gathered from the members' own records, and the series may have further members that aren't given here. A pair of members is compared in the methods that have both. The methods disagree on it if two put it in opposite orders, each by more than any stated margin, and it's otherwise too close to tell if one is within that margin. Signs are counted likewise. A percentage is null where the mean size is within the margin. Agreement between methods doesn't show that they're right.", "quantities": [{"quantity": "the added specific resistance at 1.37 guests per nm², in fΩ m²", "methods_and_checks": [{"for": ["Ag", "Al", "B", "C", "Cl", "Cu", "F", "H", "Mg", "N", "Ni", "O", "P", "Ru", "S", "Sc", "Si", "Sn", "Ta", "Ti", "W", "Zn"], "about": "Landauer transmission from plane-wave DFT, in r²SCAN, PBEsol and LAK (the meta-GGA of Lebeda, Aschebrock and Kümmel), across one flat, ordered boundary that r²SCAN relaxed from potentials' proposals. The resistance leaves out the perfect crystals' ballistic one. We found no usable measurement of what a known amount of an impurity adds to a boundary's resistance. On elemental metals' clean boundaries this method missed its lab check, as in earlier studies, since real polycrystals resisted up to several times as much. The guests are an ordered array, relaxed from the lowest site that a dilute search found."}, {"for": ["Mn"], "about": "The resistance leaves out the perfect crystals' ballistic one. We found no usable measurement of what a known amount of an impurity adds to a boundary's resistance. On elemental metals' clean boundaries this method missed its lab check, as in earlier studies, since real polycrystals resisted up to several times as much. The guests are an ordered array, relaxed from the lowest site that a dilute search found."}], "members": [{"member": "Ag", "note": "The clean boundary has 0.66 fΩ m² in r²SCAN. In r²SCAN and PBEsol and LAK this cell or the clean one lacks the second, refined self-consistent run, so their difference is less sure. In the transmission's longer slab r²SCAN leaves a force of 0.12 eV/Å on a relaxed atom.", "r²SCAN": 0.078, "PBEsol": 0.065, "LAK": 0.094}, {"member": "Al", "note": "The clean boundary has 0.66 fΩ m² in r²SCAN. In r²SCAN the guest hardly binds to this boundary, if at all, so it wouldn't gather there. Its site lies 1.4 Å from the plane. In r²SCAN and PBEsol and LAK this cell or the clean one lacks the second, refined self-consistent run, so their difference is less sure. In the transmission's longer slab r²SCAN leaves a force of 0.12 eV/Å on a relaxed atom.", "r²SCAN": 0.086, "PBEsol": 0.075, "LAK": 0.103}, {"member": "B", "note": "The clean boundary has 0.66 fΩ m² in r²SCAN. In r²SCAN and PBEsol and LAK this cell or the clean one lacks the second, refined self-consistent run, so their difference is less sure. In the transmission's longer slab r²SCAN leaves a force of 0.11 eV/Å on a relaxed atom.", "r²SCAN": 0.013, "PBEsol": -0.001, "LAK": 0.031}, {"member": "C", "note": "The clean boundary has 0.653 fΩ m² in r²SCAN. In LAK this cell or the clean one lacks the second, refined self-consistent run, so their difference is less sure. In the transmission's longer slab r²SCAN leaves a force of 0.12 eV/Å on a relaxed atom.", "r²SCAN": 0.046, "PBEsol": 0.029, "LAK": 0.07}, {"member": "Cl", "note": "The clean boundary has 0.653 fΩ m² in r²SCAN. In the transmission's longer slab r²SCAN leaves a force of 0.12 eV/Å on a relaxed atom.", "r²SCAN": 0.151, "PBEsol": 0.136, "LAK": 0.175}, {"member": "Cu", "note": "The clean boundary has 0.66 fΩ m² in r²SCAN. In r²SCAN and PBEsol and LAK this cell or the clean one lacks the second, refined self-consistent run, so their difference is less sure. In the transmission's longer slab r²SCAN leaves a force of 0.11 eV/Å on a relaxed atom.", "r²SCAN": 0.057, "PBEsol": 0.047, "LAK": 0.07}, {"member": "F", "note": "The clean boundary has 0.653 fΩ m² in r²SCAN. In the transmission's longer slab r²SCAN leaves a force of 0.12 eV/Å on a relaxed atom.", "r²SCAN": 0.138, "PBEsol": 0.121, "LAK": 0.159}, {"member": "H", "note": "The clean boundary has 0.653 fΩ m² in r²SCAN. In the transmission's longer slab r²SCAN leaves a force of 0.11 eV/Å on a relaxed atom.", "r²SCAN": 0.007, "PBEsol": 0.003, "LAK": 0.012}, {"member": "Mg", "note": "The clean boundary has 0.66 fΩ m² in r²SCAN. In r²SCAN the guest hardly binds to this boundary, if at all, so it wouldn't gather there. Its site lies 1.4 Å from the plane. In r²SCAN and PBEsol and LAK this cell or the clean one lacks the second, refined self-consistent run, so their difference is less sure. In the transmission's longer slab r²SCAN leaves a force of 0.12 eV/Å on a relaxed atom.", "r²SCAN": 0.093, "PBEsol": 0.081, "LAK": 0.108}, {"member": "Mn", "r²SCAN": 0.052, "PBEsol": 0.03, "LDA": 0.023}, {"member": "N", "note": "The clean boundary has 0.653 fΩ m² in r²SCAN. In LAK this cell or the clean one lacks the second, refined self-consistent run, so their difference is less sure. In the transmission's longer slab r²SCAN leaves a force of 0.12 eV/Å on a relaxed atom.", "r²SCAN": 0.074, "PBEsol": 0.055, "LAK": 0.1}, {"member": "Ni", "note": "The clean boundary has 0.66 fΩ m² in r²SCAN. In r²SCAN and PBEsol and LAK this cell or the clean one lacks the second, refined self-consistent run, so their difference is less sure. In the transmission's longer slab r²SCAN leaves a force of 0.12 eV/Å on a relaxed atom.", "r²SCAN": 0.048, "PBEsol": 0.039, "LAK": 0.061}, {"member": "O", "note": "The clean boundary has 0.66 fΩ m² in r²SCAN. In r²SCAN and PBEsol and LAK this cell or the clean one lacks the second, refined self-consistent run, so their difference is less sure. In the transmission's longer slab r²SCAN leaves a force of 0.12 eV/Å on a relaxed atom.", "r²SCAN": 0.095, "PBEsol": 0.078, "LAK": 0.117}, {"member": "P", "note": "The clean boundary has 0.66 fΩ m² in r²SCAN. In r²SCAN and PBEsol and LAK this cell or the clean one lacks the second, refined self-consistent run, so their difference is less sure. In the transmission's longer slab r²SCAN leaves a force of 0.12 eV/Å on a relaxed atom.", "r²SCAN": 0.093, "PBEsol": 0.082, "LAK": 0.111}, {"member": "Ru", "note": "The clean boundary has 0.66 fΩ m² in r²SCAN. In r²SCAN and PBEsol and LAK this cell or the clean one lacks the second, refined self-consistent run, so their difference is less sure. In the transmission's longer slab r²SCAN leaves a force of 0.11 eV/Å on a relaxed atom.", "r²SCAN": 0.0, "PBEsol": -0.001, "LAK": 0.003}, {"member": "S", "note": "The clean boundary has 0.66 fΩ m² in r²SCAN. In r²SCAN and PBEsol and LAK this cell or the clean one lacks the second, refined self-consistent run, so their difference is less sure. In the transmission's longer slab r²SCAN leaves a force of 0.12 eV/Å on a relaxed atom.", "r²SCAN": 0.117, "PBEsol": 0.1, "LAK": 0.138}, {"member": "Sc", "note": "The clean boundary has 0.66 fΩ m² in r²SCAN. In r²SCAN the guest hardly binds to this boundary, if at all, so it wouldn't gather there. Its site lies 0.0 Å from the plane. In r²SCAN and PBEsol and LAK this cell or the clean one lacks the second, refined self-consistent run, so their difference is less sure. In the transmission's longer slab r²SCAN leaves a force of 0.12 eV/Å on a relaxed atom.", "r²SCAN": 0.102, "PBEsol": 0.092, "LAK": 0.112}, {"member": "Si", "note": "The clean boundary has 0.66 fΩ m² in r²SCAN. In r²SCAN and PBEsol and LAK this cell or the clean one lacks the second, refined self-consistent run, so their difference is less sure. In the transmission's longer slab r²SCAN leaves a force of 0.11 eV/Å on a relaxed atom.", "r²SCAN": 0.082, "PBEsol": 0.072, "LAK": 0.099}, {"member": "Sn", "note": "The clean boundary has 0.66 fΩ m² in r²SCAN. In r²SCAN and PBEsol and LAK this cell or the clean one lacks the second, refined self-consistent run, so their difference is less sure. In the transmission's longer slab r²SCAN leaves a force of 0.11 eV/Å on a relaxed atom.", "r²SCAN": 0.179, "PBEsol": 0.158, "LAK": 0.201}, {"member": "Ta", "note": "The clean boundary has 0.66 fΩ m² in r²SCAN. In r²SCAN the guest hardly binds to this boundary, if at all, so it wouldn't gather there. Its site lies 0.0 Å from the plane. In r²SCAN and PBEsol and LAK this cell or the clean one lacks the second, refined self-consistent run, so their difference is less sure. In the transmission's longer slab r²SCAN leaves a force of 0.11 eV/Å on a relaxed atom.", "r²SCAN": 0.035, "PBEsol": 0.029, "LAK": 0.042}, {"member": "Ti", "note": "The clean boundary has 0.66 fΩ m² in r²SCAN. In r²SCAN the guest hardly binds to this boundary, if at all, so it wouldn't gather there. Its site lies 0.0 Å from the plane. In r²SCAN and PBEsol and LAK this cell or the clean one lacks the second, refined self-consistent run, so their difference is less sure. In the transmission's longer slab r²SCAN leaves a force of 0.11 eV/Å on a relaxed atom.", "r²SCAN": 0.052, "PBEsol": 0.044, "LAK": 0.06}, {"member": "W", "note": "The clean boundary has 0.66 fΩ m² in r²SCAN. In r²SCAN the guest hardly binds to this boundary, if at all, so it wouldn't gather there. Its site lies 0.0 Å from the plane. In r²SCAN and PBEsol and LAK this cell or the clean one lacks the second, refined self-consistent run, so their difference is less sure. In the transmission's longer slab r²SCAN leaves a force of 0.11 eV/Å on a relaxed atom.", "r²SCAN": 0.007, "PBEsol": 0.006, "LAK": 0.009}, {"member": "Zn", "note": "The clean boundary has 0.66 fΩ m² in r²SCAN. In r²SCAN and PBEsol and LAK this cell or the clean one lacks the second, refined self-consistent run, so their difference is less sure. In the transmission's longer slab r²SCAN leaves a force of 0.12 eV/Å on a relaxed atom.", "r²SCAN": 0.073, "PBEsol": 0.062, "LAK": 0.088}], "agreement": {"margin": 0.02, "PBEsol against r²SCAN": {"on_each_member's_sign": {"agree": 19, "disagree": 0, "too_close_to_tell": 4}, "on_each_pair's_order": {"agree": 190, "disagree": 0, "too_close_to_tell": 63}, "mean_difference": -0.012, "mean_absolute_difference_as_percent_of_the_mean_size": 16.4, "mean_absolute_difference_in_changes_between_members_as_percent_of_their_mean_size": 12.4}, "LAK against r²SCAN": {"on_each_member's_sign": {"agree": 18, "disagree": 0, "too_close_to_tell": 4}, "on_each_pair's_order": {"agree": 176, "disagree": 0, "too_close_to_tell": 55}, "mean_difference": 0.0153, "mean_absolute_difference_as_percent_of_the_mean_size": 20.7, "mean_absolute_difference_in_changes_between_members_as_percent_of_their_mean_size": 15.0}}}, {"quantity": "the added specific resistance at 2.74 guests per nm², in fΩ m²", "methods_and_checks": [{"for": ["Ag", "Al", "B", "C", "Cl", "Cu", "F", "H", "Mg", "N", "Ni", "O", "P", "Ru", "S", "Sc", "Si", "Sn", "Ta", "Ti", "W", "Zn"], "about": "Landauer transmission from plane-wave DFT, in r²SCAN, PBEsol and LAK (the meta-GGA of Lebeda, Aschebrock and Kümmel), across one flat, ordered boundary that r²SCAN relaxed from potentials' proposals. The resistance leaves out the perfect crystals' ballistic one. We found no usable measurement of what a known amount of an impurity adds to a boundary's resistance. On elemental metals' clean boundaries this method missed its lab check, as in earlier studies, since real polycrystals resisted up to several times as much. The guests are an ordered array, relaxed from the lowest site that a dilute search found."}, {"for": ["Mn"], "about": "The resistance leaves out the perfect crystals' ballistic one. We found no usable measurement of what a known amount of an impurity adds to a boundary's resistance. On elemental metals' clean boundaries this method missed its lab check, as in earlier studies, since real polycrystals resisted up to several times as much. The guests are an ordered array, relaxed from the lowest site that a dilute search found."}], "members": [{"member": "Ag", "note": "The clean boundary has 0.66 fΩ m² in r²SCAN. In r²SCAN and PBEsol and LAK this cell or the clean one lacks the second, refined self-consistent run, so their difference is less sure. In the transmission's longer slab r²SCAN leaves a force of 0.12 eV/Å on a relaxed atom.", "r²SCAN": 0.151, "PBEsol": 0.136, "LAK": 0.173}, {"member": "Al", "note": "The clean boundary has 0.66 fΩ m² in r²SCAN. In r²SCAN the guest hardly binds to this boundary, if at all, so it wouldn't gather there. Its site lies 1.4 Å from the plane. In r²SCAN and PBEsol and LAK this cell or the clean one lacks the second, refined self-consistent run, so their difference is less sure. In the transmission's longer slab r²SCAN leaves a force of 0.13 eV/Å on a relaxed atom.", "r²SCAN": 0.218, "PBEsol": 0.198, "LAK": 0.246}, {"member": "B", "note": "The clean boundary has 0.66 fΩ m² in r²SCAN. In r²SCAN and PBEsol and LAK this cell or the clean one lacks the second, refined self-consistent run, so their difference is less sure. In the transmission's longer slab r²SCAN leaves a force of 0.12 eV/Å on a relaxed atom.", "r²SCAN": 0.087, "PBEsol": 0.058, "LAK": 0.12}, {"member": "C", "note": "The clean boundary has 0.653 fΩ m² in r²SCAN. In the transmission's longer slab r²SCAN leaves a force of 0.12 eV/Å on a relaxed atom. In LAK: the program didn't reach its target for the k-points.", "r²SCAN": 0.125, "PBEsol": 0.094, "LAK": 0.161}, {"member": "Cl", "note": "The clean boundary has 0.653 fΩ m² in r²SCAN. In the transmission's longer slab r²SCAN leaves a force of 0.13 eV/Å on a relaxed atom.", "r²SCAN": 0.265, "PBEsol": 0.247, "LAK": 0.294}, {"member": "Cu", "note": "The clean boundary has 0.66 fΩ m² in r²SCAN. In r²SCAN and PBEsol and LAK this cell or the clean one lacks the second, refined self-consistent run, so their difference is less sure. In the transmission's longer slab r²SCAN leaves a force of 0.12 eV/Å on a relaxed atom.", "r²SCAN": 0.131, "PBEsol": 0.121, "LAK": 0.144}, {"member": "F", "note": "The clean boundary has 0.653 fΩ m² in r²SCAN. In the transmission's longer slab r²SCAN leaves a force of 0.12 eV/Å on a relaxed atom.", "r²SCAN": 0.275, "PBEsol": 0.243, "LAK": 0.316}, {"member": "H", "note": "The clean boundary has 0.653 fΩ m² in r²SCAN. In the transmission's longer slab r²SCAN leaves a force of 0.11 eV/Å on a relaxed atom.", "r²SCAN": 0.006, "PBEsol": -0.001, "LAK": 0.017}, {"member": "Mg", "note": "The clean boundary has 0.66 fΩ m² in r²SCAN. In r²SCAN the guest hardly binds to this boundary, if at all, so it wouldn't gather there. Its site lies 1.4 Å from the plane. In r²SCAN and PBEsol and LAK this cell or the clean one lacks the second, refined self-consistent run, so their difference is less sure. In the transmission's longer slab r²SCAN leaves a force of 0.13 eV/Å on a relaxed atom.", "r²SCAN": 0.172, "PBEsol": 0.159, "LAK": 0.191}, {"member": "Mn", "r²SCAN": 0.109, "PBEsol": 0.067, "LDA": 0.054}, {"member": "N", "note": "The clean boundary has 0.653 fΩ m² in r²SCAN. In the transmission's longer slab r²SCAN leaves a force of 0.13 eV/Å on a relaxed atom.", "r²SCAN": 0.147, "PBEsol": 0.12, "LAK": 0.178}, {"member": "Ni", "note": "The clean boundary has 0.66 fΩ m² in r²SCAN. In r²SCAN and PBEsol and LAK this cell or the clean one lacks the second, refined self-consistent run, so their difference is less sure. In the transmission's longer slab r²SCAN leaves a force of 0.11 eV/Å on a relaxed atom.", "r²SCAN": 0.104, "PBEsol": 0.098, "LAK": 0.119}, {"member": "O", "note": "The clean boundary has 0.66 fΩ m² in r²SCAN. In r²SCAN and PBEsol and LAK this cell or the clean one lacks the second, refined self-consistent run, so their difference is less sure. In the transmission's longer slab r²SCAN leaves a force of 0.13 eV/Å on a relaxed atom.", "r²SCAN": 0.19, "PBEsol": 0.166, "LAK": 0.214}, {"member": "P", "note": "The clean boundary has 0.66 fΩ m² in r²SCAN. In r²SCAN and PBEsol and LAK this cell or the clean one lacks the second, refined self-consistent run, so their difference is less sure. In the transmission's longer slab r²SCAN leaves a force of 0.12 eV/Å on a relaxed atom.", "r²SCAN": 0.276, "PBEsol": 0.244, "LAK": 0.321}, {"member": "Ru", "note": "The clean boundary has 0.66 fΩ m² in r²SCAN. In r²SCAN and PBEsol and LAK this cell or the clean one lacks the second, refined self-consistent run, so their difference is less sure. In the transmission's longer slab r²SCAN leaves a force of 0.11 eV/Å on a relaxed atom.", "r²SCAN": 0.018, "PBEsol": 0.012, "LAK": 0.023}, {"member": "S", "note": "The clean boundary has 0.66 fΩ m² in r²SCAN. In r²SCAN and PBEsol and LAK this cell or the clean one lacks the second, refined self-consistent run, so their difference is less sure. In the transmission's longer slab r²SCAN leaves a force of 0.12 eV/Å on a relaxed atom.", "r²SCAN": 0.245, "PBEsol": 0.216, "LAK": 0.282}, {"member": "Sc", "note": "The clean boundary has 0.66 fΩ m² in r²SCAN. In r²SCAN the guest hardly binds to this boundary, if at all, so it wouldn't gather there. Its site lies 0.0 Å from the plane. In r²SCAN and PBEsol and LAK this cell or the clean one lacks the second, refined self-consistent run, so their difference is less sure. In the transmission's longer slab r²SCAN leaves a force of 0.13 eV/Å on a relaxed atom.", "r²SCAN": 0.176, "PBEsol": 0.159, "LAK": 0.192}, {"member": "Si", "note": "The clean boundary has 0.66 fΩ m² in r²SCAN. In r²SCAN and PBEsol and LAK this cell or the clean one lacks the second, refined self-consistent run, so their difference is less sure. In the transmission's longer slab r²SCAN leaves a force of 0.12 eV/Å on a relaxed atom.", "r²SCAN": 0.286, "PBEsol": 0.256, "LAK": 0.324}, {"member": "Sn", "note": "The clean boundary has 0.66 fΩ m² in r²SCAN. In r²SCAN and PBEsol and LAK this cell or the clean one lacks the second, refined self-consistent run, so their difference is less sure. In the transmission's longer slab r²SCAN leaves a force of 0.12 eV/Å on a relaxed atom.", "r²SCAN": 0.227, "PBEsol": 0.199, "LAK": 0.263}, {"member": "Ta", "note": "The clean boundary has 0.66 fΩ m² in r²SCAN. In r²SCAN the guest hardly binds to this boundary, if at all, so it wouldn't gather there. Its site lies 0.0 Å from the plane. In r²SCAN and PBEsol and LAK this cell or the clean one lacks the second, refined self-consistent run, so their difference is less sure. In the transmission's longer slab r²SCAN leaves a force of 0.12 eV/Å on a relaxed atom.", "r²SCAN": 0.073, "PBEsol": 0.063, "LAK": 0.085}, {"member": "Ti", "note": "The clean boundary has 0.66 fΩ m² in r²SCAN. In r²SCAN the guest hardly binds to this boundary, if at all, so it wouldn't gather there. Its site lies 0.0 Å from the plane. In r²SCAN and PBEsol and LAK this cell or the clean one lacks the second, refined self-consistent run, so their difference is less sure. In the transmission's longer slab r²SCAN leaves a force of 0.13 eV/Å on a relaxed atom.", "r²SCAN": 0.103, "PBEsol": 0.087, "LAK": 0.117}, {"member": "W", "note": "The clean boundary has 0.66 fΩ m² in r²SCAN. In r²SCAN the guest hardly binds to this boundary, if at all, so it wouldn't gather there. Its site lies 0.0 Å from the plane. In r²SCAN and PBEsol and LAK this cell or the clean one lacks the second, refined self-consistent run, so their difference is less sure. In the transmission's longer slab r²SCAN leaves a force of 0.11 eV/Å on a relaxed atom.", "r²SCAN": 0.011, "PBEsol": 0.008, "LAK": 0.016}, {"member": "Zn", "note": "The clean boundary has 0.66 fΩ m² in r²SCAN. In r²SCAN and PBEsol and LAK this cell or the clean one lacks the second, refined self-consistent run, so their difference is less sure. In the transmission's longer slab r²SCAN leaves a force of 0.12 eV/Å on a relaxed atom.", "r²SCAN": 0.165, "PBEsol": 0.154, "LAK": 0.183}], "agreement": {"margin": 0.02, "PBEsol against r²SCAN": {"on_each_member's_sign": {"agree": 20, "disagree": 0, "too_close_to_tell": 3}, "on_each_pair's_order": {"agree": 217, "disagree": 0, "too_close_to_tell": 36}, "mean_difference": -0.0198, "mean_absolute_difference_as_percent_of_the_mean_size": 12.8, "mean_absolute_difference_in_changes_between_members_as_percent_of_their_mean_size": 12.5}, "LAK against r²SCAN": {"on_each_member's_sign": {"agree": 19, "disagree": 0, "too_close_to_tell": 3}, "on_each_pair's_order": {"agree": 199, "disagree": 0, "too_close_to_tell": 32}, "mean_difference": 0.024, "mean_absolute_difference_as_percent_of_the_mean_size": 15.3, "mean_absolute_difference_in_changes_between_members_as_percent_of_their_mean_size": 13.9}}}, {"quantity": "the added specific resistance at 8.22 guests per nm², in fΩ m²", "methods_and_checks": [{"for": ["Ag", "Al", "B", "C", "Cl", "Cu", "F", "H", "Mg", "N", "Ni", "O", "P", "Ru", "S", "Sc", "Si", "Sn", "Ta", "Ti", "W", "Zn"], "about": "Landauer transmission from plane-wave DFT, in r²SCAN, PBEsol and LAK (the meta-GGA of Lebeda, Aschebrock and Kümmel), across one flat, ordered boundary that r²SCAN relaxed from potentials' proposals. The resistance leaves out the perfect crystals' ballistic one. We found no usable measurement of what a known amount of an impurity adds to a boundary's resistance. On elemental metals' clean boundaries this method missed its lab check, as in earlier studies, since real polycrystals resisted up to several times as much. The guests are an ordered array, relaxed from the lowest site that a dilute search found."}, {"for": ["Mn"], "about": "The resistance leaves out the perfect crystals' ballistic one. We found no usable measurement of what a known amount of an impurity adds to a boundary's resistance. On elemental metals' clean boundaries this method missed its lab check, as in earlier studies, since real polycrystals resisted up to several times as much. The guests are an ordered array, relaxed from the lowest site that a dilute search found."}], "members": [{"member": "Ag", "note": "The clean boundary has 0.66 fΩ m² in r²SCAN. From its start at the searched site the grains slid by 1.0 Å, and neighbours' distances changed by up to 0.7 Å. So the boundary has changed its form, and the added resistance includes that. In r²SCAN and PBEsol and LAK this cell or the clean one lacks the second, refined self-consistent run, so their difference is less sure. In the transmission's longer slab r²SCAN leaves a force of 0.11 eV/Å on a relaxed atom.", "r²SCAN": 0.399, "PBEsol": 0.386, "LAK": 0.413}, {"member": "Al", "note": "The clean boundary has 0.66 fΩ m² in r²SCAN. In r²SCAN the guest hardly binds to this boundary, if at all, so it wouldn't gather there. Its site lies 1.4 Å from the plane. In r²SCAN and PBEsol and LAK this cell or the clean one lacks the second, refined self-consistent run, so their difference is less sure. In the transmission's longer slab r²SCAN leaves a force of 0.12 eV/Å on a relaxed atom.", "r²SCAN": 0.443, "PBEsol": 0.409, "LAK": 0.505}, {"member": "B", "note": "The clean boundary has 0.66 fΩ m² in r²SCAN. In r²SCAN and PBEsol and LAK this cell or the clean one lacks the second, refined self-consistent run, so their difference is less sure.", "r²SCAN": 0.305, "PBEsol": 0.275, "LAK": 0.323}, {"member": "C", "note": "The clean boundary has 0.653 fΩ m² in r²SCAN. In the transmission's longer slab r²SCAN leaves a force of 0.10 eV/Å on a relaxed atom.", "r²SCAN": 0.437, "PBEsol": 0.383, "LAK": 0.484}, {"member": "Cl", "note": "The clean boundary has 0.653 fΩ m² in r²SCAN. From its start at the searched site the grains slid by 2.6 Å, and neighbours' distances changed by up to 1.8 Å. So the boundary has changed its form, and the added resistance includes that. In the transmission's longer slab r²SCAN leaves a force of 0.11 eV/Å on a relaxed atom.", "r²SCAN": 0.397, "PBEsol": 0.364, "LAK": 0.439}, {"member": "Cu", "note": "The clean boundary has 0.66 fΩ m² in r²SCAN. In r²SCAN and PBEsol and LAK this cell or the clean one lacks the second, refined self-consistent run, so their difference is less sure. In the transmission's longer slab r²SCAN leaves a force of 0.12 eV/Å on a relaxed atom.", "r²SCAN": 0.203, "PBEsol": 0.193, "LAK": 0.217}, {"member": "F", "note": "The clean boundary has 0.653 fΩ m² in r²SCAN. From its start at the searched site the grains slid by 0.9 Å, and neighbours' distances changed by up to 1.6 Å. So the boundary has changed its form, and the added resistance includes that. In the transmission's longer slab r²SCAN leaves a force of 0.12 eV/Å on a relaxed atom.", "r²SCAN": 0.853, "PBEsol": 0.76, "LAK": 0.953}, {"member": "H", "note": "The clean boundary has 0.653 fΩ m² in r²SCAN. The methods differ by more than twofold on what the guest adds, so its size is unsettled. In the transmission's longer slab r²SCAN leaves a force of 0.10 eV/Å on a relaxed atom.", "r²SCAN": 0.041, "PBEsol": 0.014, "LAK": 0.068}, {"member": "Mg", "note": "The clean boundary has 0.66 fΩ m² in r²SCAN. In r²SCAN the guest hardly binds to this boundary, if at all, so it wouldn't gather there. Its site lies 1.4 Å from the plane. From its start at the searched site the grains slid by 0.4 Å, and neighbours' distances changed by up to 0.2 Å. So the boundary has changed its form, and the added resistance includes that. In r²SCAN and PBEsol and LAK this cell or the clean one lacks the second, refined self-consistent run, so their difference is less sure. In the transmission's longer slab r²SCAN leaves a force of 0.12 eV/Å on a relaxed atom.", "r²SCAN": 0.396, "PBEsol": 0.39, "LAK": 0.405}, {"member": "Mn", "r²SCAN": 0.288, "PBEsol": 0.13, "LDA": 0.1}, {"member": "N", "note": "The clean boundary has 0.653 fΩ m² in r²SCAN.", "r²SCAN": 0.438, "PBEsol": 0.41, "LAK": 0.459}, {"member": "Ni", "note": "The clean boundary has 0.66 fΩ m² in r²SCAN. In r²SCAN and PBEsol and LAK this cell or the clean one lacks the second, refined self-consistent run, so their difference is less sure. In the transmission's longer slab r²SCAN leaves a force of 0.11 eV/Å on a relaxed atom.", "r²SCAN": 0.149, "PBEsol": 0.137, "LAK": 0.168}, {"member": "O", "note": "The clean boundary has 0.66 fΩ m² in r²SCAN. In r²SCAN and PBEsol and LAK this cell or the clean one lacks the second, refined self-consistent run, so their difference is less sure.", "r²SCAN": 0.56, "PBEsol": 0.496, "LAK": 0.591}, {"member": "P", "note": "The clean boundary has 0.66 fΩ m² in r²SCAN. From its start at the searched site the grains slid by 0.8 Å, and neighbours' distances changed by up to 0.4 Å. So the boundary has changed its form, and the added resistance includes that. In r²SCAN and PBEsol and LAK this cell or the clean one lacks the second, refined self-consistent run, so their difference is less sure. In the transmission's longer slab r²SCAN leaves a force of 0.12 eV/Å on a relaxed atom.", "r²SCAN": 0.466, "PBEsol": 0.457, "LAK": 0.485}, {"member": "Ru", "note": "The clean boundary has 0.66 fΩ m² in r²SCAN. From its start at the searched site the grains slid by 0.5 Å, and neighbours' distances changed by up to 0.3 Å. So the boundary has changed its form, and the added resistance includes that. In r²SCAN and PBEsol and LAK this cell or the clean one lacks the second, refined self-consistent run, so their difference is less sure. In the transmission's longer slab r²SCAN leaves a force of 0.11 eV/Å on a relaxed atom.", "r²SCAN": 0.105, "PBEsol": 0.089, "LAK": 0.133}, {"member": "S", "note": "The clean boundary has 0.66 fΩ m² in r²SCAN. From its start at the searched site the grains slid by 0.8 Å, and neighbours' distances changed by up to 0.5 Å. So the boundary has changed its form, and the added resistance includes that. In r²SCAN and PBEsol and LAK this cell or the clean one lacks the second, refined self-consistent run, so their difference is less sure. In the transmission's longer slab r²SCAN leaves a force of 0.12 eV/Å on a relaxed atom.", "r²SCAN": 0.564, "PBEsol": 0.546, "LAK": 0.597}, {"member": "Sc", "note": "The clean boundary has 0.66 fΩ m² in r²SCAN. In r²SCAN the guest hardly binds to this boundary, if at all, so it wouldn't gather there. Its site lies 0.0 Å from the plane. From its start at the searched site the grains slid by 0.4 Å, and neighbours' distances changed by up to 0.2 Å. So the boundary has changed its form, and the added resistance includes that. In r²SCAN and PBEsol and LAK this cell or the clean one lacks the second, refined self-consistent run, so their difference is less sure. In the transmission's longer slab r²SCAN leaves a force of 0.14 eV/Å on a relaxed atom.", "r²SCAN": 0.425, "PBEsol": 0.372, "LAK": 0.474}, {"member": "Si", "note": "The clean boundary has 0.66 fΩ m² in r²SCAN. In r²SCAN and PBEsol and LAK this cell or the clean one lacks the second, refined self-consistent run, so their difference is less sure. In the transmission's longer slab r²SCAN leaves a force of 0.11 eV/Å on a relaxed atom.", "r²SCAN": 0.62, "PBEsol": 0.556, "LAK": 0.702}, {"member": "Sn", "note": "The clean boundary has 0.66 fΩ m² in r²SCAN. From its start at the searched site the grains slid by 0.7 Å, and neighbours' distances changed by up to 0.5 Å. So the boundary has changed its form, and the added resistance includes that. In r²SCAN and PBEsol and LAK this cell or the clean one lacks the second, refined self-consistent run, so their difference is less sure. In the transmission's longer slab r²SCAN leaves a force of 0.12 eV/Å on a relaxed atom.", "r²SCAN": 0.544, "PBEsol": 0.501, "LAK": 0.578}, {"member": "Ta", "note": "The clean boundary has 0.66 fΩ m² in r²SCAN. In r²SCAN the guest hardly binds to this boundary, if at all, so it wouldn't gather there. Its site lies 0.0 Å from the plane. In r²SCAN and PBEsol and LAK this cell or the clean one lacks the second, refined self-consistent run, so their difference is less sure. In the transmission's longer slab r²SCAN leaves a force of 0.12 eV/Å on a relaxed atom.", "r²SCAN": 0.243, "PBEsol": 0.232, "LAK": 0.265}, {"member": "Ti", "note": "The clean boundary has 0.66 fΩ m² in r²SCAN. In r²SCAN the guest hardly binds to this boundary, if at all, so it wouldn't gather there. Its site lies 0.0 Å from the plane. From its start at the searched site the grains slid by 0.4 Å, and neighbours' distances changed by up to 0.4 Å. So the boundary has changed its form, and the added resistance includes that. In r²SCAN and PBEsol and LAK this cell or the clean one lacks the second, refined self-consistent run, so their difference is less sure. In the transmission's longer slab r²SCAN leaves a force of 0.12 eV/Å on a relaxed atom.", "r²SCAN": 0.205, "PBEsol": 0.182, "LAK": 0.233}, {"member": "W", "note": "The clean boundary has 0.66 fΩ m² in r²SCAN. In r²SCAN the guest hardly binds to this boundary, if at all, so it wouldn't gather there. Its site lies 0.0 Å from the plane. In r²SCAN and PBEsol and LAK this cell or the clean one lacks the second, refined self-consistent run, so their difference is less sure. In the transmission's longer slab r²SCAN leaves a force of 0.12 eV/Å on a relaxed atom.", "r²SCAN": 0.048, "PBEsol": 0.039, "LAK": 0.069}, {"member": "Zn", "note": "The clean boundary has 0.66 fΩ m² in r²SCAN. In r²SCAN and PBEsol and LAK this cell or the clean one lacks the second, refined self-consistent run, so their difference is less sure. In the transmission's longer slab r²SCAN leaves a force of 0.12 eV/Å on a relaxed atom.", "r²SCAN": 0.398, "PBEsol": 0.368, "LAK": 0.447}], "agreement": {"margin": 0.02, "PBEsol against r²SCAN": {"on_each_member's_sign": {"agree": 22, "disagree": 0, "too_close_to_tell": 1}, "on_each_pair's_order": {"agree": 220, "disagree": 3, "too_close_to_tell": 30}, "mean_difference": -0.0364, "mean_absolute_difference_as_percent_of_the_mean_size": 9.8, "mean_absolute_difference_in_changes_between_members_as_percent_of_their_mean_size": 15.2}, "LAK against r²SCAN": {"on_each_member's_sign": {"agree": 22, "disagree": 0}, "on_each_pair's_order": {"agree": 209, "disagree": 0, "too_close_to_tell": 22}, "mean_difference": 0.035, "mean_absolute_difference_as_percent_of_the_mean_size": 9.3, "mean_absolute_difference_in_changes_between_members_as_percent_of_their_mean_size": 10.6}}}]}